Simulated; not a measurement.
{"material": "amorphous SiO₂/largely crystalline HfO₂ with an oxide layer of 75% P and 25% Ga", "family": "dipole layers between amorphous silica and largely crystalline hafnia", "design": {"dopant": "P", "codopant": "Ga", "share": 25}, "added_cations_1e14_per_cm2": {"Ga": 1.81, "P": 5.44}, "method": "Learned potentials made this structure. NEP89 quenched the two films, and PET-MAD relaxed them, and then, with every mass set to 25 u, melted the middle of the stack at 5000 K, held it at 3200 K for 4.5 ps, cooled it to 1400 K in 9 ps and then to 100 K, and relaxed it. r²SCAN at 500 eV (PAW, Γ point, dipole correction) then relaxed it for up to 12 steps, towards 0.12 eV/Å. Atoms tagged 0 stayed where the potentials put them, and those tagged 2 moved as one body. The undoped stacks' and crystalline oxides' values were calculated beforehand in the DFT code, with the same PAW files. A threshold shift is the vacuum step of a blank, which is the same stack with a layer of HfO₂, less this stack's. In trials with P alone, no chain of bonds joined the silica to the hafnia in 3 of 16 cells. The shift of such a cell is that of two separate faces with the oxide between them, and not of a bonded gate stack.", "check_against_measurements": "This method missed its check: for six elements, differences between mean shifts were 0.32 V off, where 0.25 was allowed and predicting no change gives 0.44. That supports a large change's direction, and not its size. The other quantities are unchecked. No measured shift was compared for Ga. No measured shift was compared for P.", "limits": "There is no silicon channel, gate metal or fixed charge, and the layer was put at the interface by hand. The potentials have no explicit long-range electrostatics. PET-MAD's energies favour large dipoles more than r²SCAN's do, so it probably exaggerates differences between layers. The slab's free faces can set its gap. The melt's height is fixed by an assumed volume for each oxide, which the added thickness mostly repeats.", "note": "This is one small glass. Its step scatters from glass to glass by 0.6 to 1.2 V, depending on the layer, so only the mean of many is a prediction. A state's shares are as the DFT code divides it among the atoms, and another division would give other shares.", "zero_of_the_shifts": "The blank only adds HfO₂ to HfO₂, which should shift nothing, yet its vacuum step lies 0.26 ± 0.05 V from that of the stack with no layer, for an unknown cause. So the zero of these shifts is unsure by about that much, and those from the blank were mostly more negative than the measured ones.", "threshold_shift_of_all_cells_V": {"mean": -0.287, "standard_error": 0.1, "cells": 124, "mean_from_the_stack_with_no_layer": -0.021}, "r2SCAN": {"vacuum_step_hafnia_less_silica_eV": -1.572, "slab_gap_eV": 3.679, "highest_filled_state_shares": {"O": 0.94, "Si": 0.0, "Hf": 0.06, "P": 0.0, "Ga": 0.0}, "lowest_empty_state_shares": {"O": 0.43, "Si": 0.0, "Hf": 0.56, "P": 0.0, "Ga": 0.01}, "threshold_shift_V": 0.149, "largest_force_left_eV_per_angstrom": 1.379, "dopants": {"Ga": {"effective_coordination_number": 3.97, "oxygen_bond_angstrom": 1.838, "share_of_its_oxygens_on_Si": 0.33, "share_of_its_oxygens_on_Hf": 0.67}, "P": {"effective_coordination_number": 3.92, "oxygen_bond_angstrom": 1.538, "share_of_its_oxygens_on_Si": 0.18, "share_of_its_oxygens_on_Hf": 0.68}}, "Si_O_Si_bridges": 43, "oxygens_on_one_Si": 10, "O_O_bonds": 0}, "structure_from_the_learned_potentials": {"cell_angstrom": [10.5, 10.5, 30.0], "elements": "O O Si O O O O O O Si Si O Si Si Si O O O Si O O O Si O O O Si Si O O Si O O O Si O Si O O Si O O O O O Si O Si O Si Si O O Si Si Si O O O O O Si O O O O Si Si O O O O Hf Hf O Hf O O Hf O Hf O O Hf Hf O Hf O Hf O O O O O O Hf O O O O O Hf O Hf O O Hf Hf O O Hf O O O O O O O O O Hf O O O O Hf O O Hf Hf Hf O O Hf O Hf Hf O O O O O Hf O O P O O P O P P O O O O P Ga O O O O O O O P O O O Ga", "tags": "10000100011111010100010000011110100100011101110110011100100100010010101011121212111122212122221111112211112121212221212212112212111122222222112211111111111111111111111111", "positions_angstrom": [[5.363, 4.727, 10.142], [2.27, 1.735, 8.451], [4.449, 5.534, 6.253], [8.019, 7.15, 5.261], [8.524, 3.012, 6.485], [10.334, 5.163, 10.476], [5.318, 6.712, 5.512], [0.569, 9.319, 8.701], [6.514, 10.289, 7.751], [2.716, 0.763, 9.69], [2.529, 7.002, 11.535], [5.889, 8.453, 9.868], [0.624, 2.363, 17.602], [0.926, 1.569, 11.976], [6.81, 8.898, 8.568], [1.279, 2.315, 16.094], [5.598, 1.404, 5.888], [8.328, 9.059, 9.188], [6.651, 0.181, 6.153], [6.735, 7.722, 7.458], [9.37, 0.597, 7.904], [4.552, 1.214, 12.761], [8.494, 4.187, 7.598], [1.124, 5.967, 8.376], [9.398, 8.479, 6.952], [2.342, 7.92, 7.23], [1.857, 1.486, 6.863], [9.937, 3.62, 10.221], [3.835, 1.712, 10.323], [2.097, 4.496, 14.672], [7.328, 2.859, 11.838], [7.057, 4.287, 8.298], [4.37, 3.796, 12.196], [2.818, 5.676, 6.159], [5.484, 4.293, 8.643], [2.473, 0.401, 18.364], [4.62, 2.615, 6.386], [8.17, 0.663, 5.716], [8.886, 5.684, 7.182], [5.322, 8.087, 11.374], [2.393, 6.467, 13.099], [5.545, 6.534, 11.925], [1.88, 10.378, 6.631], [3.673, 8.111, 11.379], [1.699, 2.236, 13.301], [1.091, 6.024, 9.98], [4.791, 5.529, 7.848], [2.054, 2.83, 14.759], [5.896, 9.16, 12.436], [1.972, 9.331, 7.864], [1.638, 6.504, 6.91], [8.667, 3.068, 11.024], [10.159, 0.869, 12.684], [5.501, 4.928, 11.719], [9.27, 1.555, 6.581], [6.573, 7.714, 5.839], [1.11, 7.454, 10.829], [0.367, 1.914, 6.304], [4.869, 4.063, 5.653], [6.144, 2.287, 10.909], [4.868, 2.918, 7.987], [9.285, 6.987, 6.299], [3.149, 9.836, 8.856], [6.876, 4.333, 12.369], [9.59, 3.572, 8.626], [6.321, 9.27, 5.366], [4.645, 2.278, 11.568], [9.541, 9.507, 8.208], [1.74, 0.511, 11.006], [3.066, 2.214, 6.066], [2.588, 5.637, 10.599], [0.346, 6.641, 5.908], [1.188, 3.158, 20.975], [6.561, 6.717, 19.252], [8.637, 8.41, 16.04], [3.181, 0.731, 23.202], [3.332, 0.538, 21.06], [8.431, 9.823, 22.723], [4.571, 9.398, 20.635], [6.68, 7.418, 24.737], [8.488, 4.632, 20.421], [9.932, 3.509, 17.371], [6.525, 5.442, 20.95], [1.6, 9.298, 18.891], [10.18, 5.979, 23.213], [3.177, 4.604, 24.687], [8.434, 3.314, 24.31], [6.311, 8.307, 20.502], [4.932, 8.566, 24.307], [6.432, 6.642, 17.086], [1.432, 7.095, 22.921], [4.929, 1.849, 22.916], [4.931, 7.097, 22.919], [3.179, 9.855, 24.67], [10.491, 1.526, 21.089], [8.58, 8.664, 20.348], [10.302, 1.044, 18.063], [7.971, 5.324, 18.619], [5.223, 0.247, 19.339], [8.218, 2.683, 19.752], [10.179, 7.417, 24.736], [3.181, 5.978, 23.213], [4.813, 5.707, 18.855], [6.754, 1.571, 18.703], [4.712, 1.949, 17.377], [1.427, 8.28, 17.149], [6.68, 5.981, 23.21], [5.794, 0.153, 13.759], [10.185, 2.164, 24.73], [10.42, 4.557, 20.616], [8.431, 8.568, 24.308], [5.454, 2.833, 19.649], [8.436, 4.573, 22.73], [1.435, 1.848, 22.911], [1.426, 9.82, 22.723], [10.379, 9.366, 19.914], [6.683, 9.86, 24.679], [7.552, 2.716, 17.145], [4.936, 9.821, 22.724], [10.186, 4.607, 24.688], [3.654, 1.662, 19.361], [3.181, 2.161, 24.737], [1.587, 2.845, 18.846], [3.558, 2.384, 15.126], [4.926, 4.571, 22.731], [4.93, 3.314, 24.312], [3.176, 3.118, 20.783], [6.681, 4.607, 24.681], [4.596, 4.588, 20.631], [4.595, 5.94, 16.814], [8.488, 6.561, 17.027], [7.874, 0.164, 19.861], [8.429, 7.098, 22.919], [10.183, 0.729, 23.204], [6.681, 2.167, 24.733], [1.431, 8.564, 24.308], [6.681, 0.732, 23.205], [3.183, 7.415, 24.739], [10.18, 9.858, 24.678], [8.432, 1.848, 22.917], [8.088, 7.972, 18.537], [6.297, 8.944, 15.422], [1.434, 3.313, 24.309], [1.431, 4.569, 22.728], [4.506, 7.182, 15.121], [1.348, 5.71, 13.99], [5.88, 1.771, 15.2], [0.07, 5.35, 13.403], [7.663, 9.574, 15.995], [0.63, 2.736, 10.866], [8.696, 3.386, 16.404], [4.71, 8.593, 15.711], [0.01, 6.271, 17.287], [2.534, 6.005, 17.138], [4.401, 8.47, 17.172], [3.26, 5.832, 21.194], [1.314, 6.816, 16.747], [8.944, 1.307, 13.917], [3.044, 8.466, 19.899], [8.83, 6.718, 20.609], [7.42, 1.69, 12.972], [5.018, 4.09, 16.11], [1.225, 6.802, 15.165], [8.371, 4.804, 15.949], [4.184, 9.742, 14.85], [4.844, 2.548, 15.973], [9.18, 2.566, 15.196], [7.96, 10.397, 14.69], [7.391, 10.43, 17.18], [9.428, 1.134, 19.689]]}, "structure_after_r2SCAN": {"cell_angstrom": [10.5, 10.5, 30.0], "elements": "O O Si O O O O O O Si Si O Si Si Si O O O Si O O O Si O O O Si Si O O Si O O O Si O Si O O Si O O O O O Si O Si O Si Si O O Si Si Si O O O O O Si O O O O Si Si O O O O Hf Hf O Hf O O Hf O Hf O O Hf Hf O Hf O Hf O O O O O O Hf O O O O O Hf O Hf O O Hf Hf O O Hf O O O O O O O O O Hf O O O O Hf O O Hf Hf Hf O O Hf O Hf Hf O O O O O Hf O O P O O P O P P O O O O P Ga O O O O O O O P O O O Ga", "tags": "10000100011111010100010000011110100100011101110110011100100100010010101011121212111122212122221111112211112121212221212212112212111122222222112211111111111111111111111111", "positions_angstrom": [[5.391, 4.692, 10.143], [2.27, 1.735, 8.451], [4.449, 5.534, 6.253], [8.019, 7.15, 5.261], [8.524, 3.012, 6.485], [10.456, 5.135, 10.531], [5.318, 6.712, 5.512], [0.569, 9.319, 8.701], [6.514, 10.289, 7.751], [2.815, 0.763, 9.639], [2.619, 7.069, 11.45], [5.908, 8.424, 9.848], [1.09, 2.23, 17.351], [1.064, 1.548, 11.85], [6.81, 8.898, 8.568], [1.792, 2.175, 15.873], [5.598, 1.404, 5.888], [8.327, 9.063, 9.185], [6.651, 0.181, 6.153], [6.735, 7.722, 7.458], [9.37, 0.597, 7.904], [4.747, 1.071, 12.704], [8.494, 4.187, 7.598], [1.124, 5.967, 8.376], [9.398, 8.479, 6.952], [2.342, 7.92, 7.23], [1.857, 1.486, 6.863], [10.006, 3.616, 10.202], [4.001, 1.636, 10.256], [2.14, 4.52, 14.496], [7.423, 2.875, 11.876], [7.057, 4.287, 8.298], [4.424, 3.678, 12.147], [2.818, 5.676, 6.159], [5.484, 4.293, 8.643], [3.097, 0.044, 18.403], [4.62, 2.615, 6.386], [8.17, 0.663, 5.716], [8.886, 5.684, 7.182], [5.382, 8.044, 11.353], [2.556, 6.502, 12.989], [5.494, 6.482, 11.895], [1.88, 10.378, 6.631], [3.744, 8.195, 11.332], [1.885, 2.235, 13.118], [1.164, 6.03, 9.973], [4.791, 5.529, 7.848], [2.338, 2.873, 14.525], [6.066, 9.047, 12.405], [1.972, 9.331, 7.864], [1.638, 6.504, 6.91], [8.783, 3.124, 11.108], [10.315, 0.775, 12.469], [5.507, 4.873, 11.719], [9.27, 1.555, 6.581], [6.573, 7.714, 5.839], [1.167, 7.473, 10.796], [0.367, 1.914, 6.304], [4.869, 4.063, 5.653], [6.292, 2.266, 10.906], [4.868, 2.918, 7.987], [9.285, 6.987, 6.299], [3.149, 9.836, 8.856], [6.894, 4.328, 12.388], [9.59, 3.572, 8.626], [6.321, 9.27, 5.366], [4.784, 2.175, 11.533], [9.541, 9.507, 8.208], [1.889, 0.482, 10.947], [3.066, 2.214, 6.066], [2.695, 5.697, 10.525], [0.346, 6.641, 5.908], [2.065, 2.967, 20.632], [7.513, 6.352, 19.073], [9.101, 8.166, 15.597], [4.203, 0.167, 22.956], [4.351, 0.086, 20.842], [9.453, 9.259, 22.478], [5.608, 9.062, 20.373], [7.702, 6.854, 24.491], [9.436, 4.314, 20.131], [10.413, 3.35, 17.043], [7.5, 4.943, 20.722], [2.54, 8.931, 19.195], [11.202, 5.415, 22.968], [4.199, 4.041, 24.441], [9.456, 2.75, 24.064], [7.305, 7.98, 20.308], [5.954, 8.002, 24.062], [7.143, 6.509, 16.984], [2.454, 6.531, 22.675], [5.951, 1.286, 22.671], [5.953, 6.533, 22.673], [4.201, 9.291, 24.424], [11.412, 1.356, 20.886], [9.393, 8.358, 20.114], [10.848, 0.859, 17.788], [8.838, 5.034, 18.323], [6.111, -0.123, 18.895], [9.14, 2.405, 19.504], [11.201, 6.853, 24.49], [4.203, 5.414, 22.968], [5.723, 5.337, 18.731], [7.77, 1.218, 18.477], [4.424, 2.112, 17.145], [2.044, 7.898, 17.576], [7.702, 5.417, 22.965], [6.008, 0.039, 13.72], [11.207, 1.6, 24.484], [11.316, 4.529, 20.69], [9.453, 8.005, 24.062], [6.337, 2.417, 19.215], [9.458, 4.009, 22.485], [2.457, 1.285, 22.666], [2.448, 9.257, 22.477], [11.21, 9.245, 19.934], [7.705, 9.297, 24.434], [8.106, 2.431, 16.848], [5.958, 9.258, 22.478], [11.208, 4.043, 24.442], [4.566, 1.217, 19.045], [4.203, 1.597, 24.491], [1.932, 2.795, 18.608], [3.944, 2.725, 14.719], [5.948, 4.007, 22.485], [5.952, 2.75, 24.066], [4.038, 2.673, 20.348], [7.703, 4.044, 24.436], [5.569, 4.084, 20.371], [5.292, 5.756, 16.783], [9.173, 6.362, 16.666], [8.733, -0.113, 19.797], [9.451, 6.534, 22.673], [11.205, 0.166, 22.958], [7.703, 1.603, 24.487], [2.453, 8.001, 24.062], [7.703, 0.168, 22.959], [4.205, 6.851, 24.494], [11.202, 9.295, 24.433], [9.454, 1.285, 22.671], [9.002, 7.715, 18.245], [6.691, 8.843, 15.374], [2.456, 2.75, 24.064], [2.453, 4.005, 22.482], [5.132, 6.888, 14.977], [1.603, 5.948, 14.092], [5.965, 1.461, 15.3], [0.145, 5.995, 13.845], [8.161, 9.343, 15.726], [0.718, 2.696, 10.741], [9.181, 3.208, 16.108], [5.159, 8.297, 15.582], [0.658, 5.904, 17.028], [3.221, 5.688, 17.16], [4.865, 8.089, 17.048], [4.186, 5.244, 20.956], [2.02, 6.559, 16.843], [9.144, 1.194, 13.71], [4.122, 7.972, 19.882], [9.514, 6.428, 20.297], [7.531, 1.702, 13.008], [5.638, 3.953, 15.974], [2.121, 6.936, 15.286], [8.767, 4.6, 15.665], [4.503, 9.423, 14.794], [5.026, 2.534, 15.818], [9.698, 2.434, 14.88], [8.256, 10.234, 14.442], [8.164, 10.165, 16.967], [10.394, 0.745, 19.548]]}, "run_times": ["melt and quench of 2 cells with the learned potential PET-MAD, 64 runs (170 atoms): 2,056 to 5,456 s each on 4 vCPUs (AMD EPYC, Intel Xeon).", "r²SCAN relaxation, 127 runs (170 atoms): 117 to 1,226 s each on 16 vCPUs (AMD EPYC, Intel Xeon).", "HSE06 single point, 4 runs (170 atoms): 515 to 1,251 s each on 16 vCPUs (AMD EPYC, Intel Xeon)."]}